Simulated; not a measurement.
{"formula": "RhAs3", "space_group": "Im-3", "property": "relaxed structure and ground state", "method": {"name": "vdW-DF2", "program": "VASP 6.6.1", "in_general": "The crystal is relaxed with density functional theory in VASP, a plane-wave PAW code, using vdW-DF2, a nonlocal van der Waals functional, with spin. DFT starts from a learned potential's guess (PET-MAD or PET-OMat) where that lies near the starting structure, and from the starting structure too where the guess goes far. A few collinear magnetic orders are tried wherever a moment survives, and the relaxation keeps the starting symmetry unless such an order lowers it. All this is at 0 K, for perfectly ordered crystals, without zero-point energy, spin–orbit coupling or a Hubbard U. VASP gives the energies, forces and stresses, and our own optimiser moves the atoms and the cell, with the stress corrected for the finite cutoff."}, "structure": {"cell": {"a": 8.875}, "sites": [["Rh", "8c", 0.25, 0.25, 0.25], ["As", "24g", 0, 0.1453, 0.3476]], "relaxed_in": "vdW-DF2", "starting_structure": "a measured one from the Crystallography Open Database", "before_relaxation": {"space_group": "Im-3", "cell": {"a": 8.451}, "sites": [["Rh", "8c", 0.25, 0.25, 0.25], ["As", "24g", 0, 0.1459, 0.3483]]}}, "values": {"volume_Å3_per_atom": 21.85, "density_g_per_cm3": 6.23, "formation_energy_eV_per_atom": -0.278, "band_gap_eV": 0.0, "magnetic_order": "none"}, "measured": ["Measured at an unlisted temperature: a = 8.451 Å (Acta Chemica Scandinavica A 28, 99, 1974; COD 9015095). The relaxed volume is 15.8% larger. In the measured cell, the relaxed fractional coordinates put every atom within 0.01 Å of its measured place."], "notes_on_the_results": {"notes": ["Relaxed RhAs₃: space group Im-3, 16 atoms in the primitive cell, 21.85 Å³ per atom, 6.23 g/cm³", "Neighbours: Rh has 6 As at 2.56 Å [RhAs₆ octahedron, angles 84 to 96°]. As has 2 Rh at 2.56 Å and 2 As at 2.58 and 2.70 Å.", "Formation energy: −0.278 eV per atom, from fcc Rh (space group Fm-3m) and grey As (space group R-3m).", "Magnetism: no moments survive from a start with parallel spins.", "Band gap (vdW-DF2): none, as the valence and conduction bands overlap, by at least 0.17 eV. The density of states at the Fermi level, averaged over about 0.1 eV, is under 0.02 per eV per atom."]}, "run_times": {"this_calculation": ["VASP, vdW-DF2 single point, 2 runs (16 atoms): 53 s (3×3×3 k-mesh, spin-polarised, light settings) and 1.9 min (5×5×5 k-mesh) on 32 vCPUs (AMD EPYC).", "The learned potential PET-OMat, finite-difference Hessian to precondition DFT's relaxation (16 atoms): 14 s on 4 vCPUs (AMD EPYC).", "VASP, vdW-DF2 relaxation (16 atoms, 4×4×4 k-mesh, 4 steps): 4.7 min on 32 vCPUs (AMD EPYC).", "VASP, vdW-DF2 single point with band energies (16 atoms, 5×5×5 k-mesh, bands at 156 k-points): 11 min on 32 vCPUs (AMD EPYC).", "Together these used 9.9 vCPU-hours."]}}